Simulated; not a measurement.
{"material": "amorphous Hf₉₃Si₇ oxide", "nominal_atomic_percent": {"Hf": 31.0, "O": 66.67, "Si": 2.33}, "how_its_cells_were_made": "The learned potential PET-MAD-S 1.6 cooled 6 melts of about 100 atoms (starting temperature 4300 to 4500 K) at 96 to 98 K/ps, with its pressure corrected to DFT's, to 45% of their starting temperature, and then to 300 K in a few ps. VASP, in r²SCAN+rVV10 without spin, then relaxed each glass's atoms and volume at 0 K. Springs kept the hot anions from pairing. So fast a quench leaves more disorder than a real glass has, and the composition may really crystallise or unmix.", "cell": "Number 1 of 6. One cell's values scatter about the glass's.", "atoms_in_the_cell": {"Hf": 31, "O": 66, "Si": 2}, "structure": {"method": "A learned potential's quench, last relaxed in r²SCAN+rVV10 by our DFT code.", "cubic_cell_side_angstrom": 10.855, "positions_angstrom": {"Hf": [[4.72, 4.64, 6.81], [8.3, 0.73, 9.83], [8.58, 9.97, 6.63], [7.8, 6.28, 1.83], [4.93, 7.9, 1.31], [1.3, 5.72, 5.7], [10.02, 7.73, 4.65], [6.32, 6.7, 4.74], [5.51, 5.52, 10.35], [2.96, 1.66, 7.96], [7.53, 2.09, 6.86], [10.46, 8.13, 1.03], [5.2, 9.97, 6.05], [5.21, 10.21, 9.15], [2.5, 10.53, 0.1], [1.91, 8.08, 2.89], [8.28, 8.38, 9.92], [5.09, 2.13, 4.64], [3.23, 7.03, 8.68], [0.56, 4.87, 2.39], [4.03, 4.87, 2.82], [8.5, 5.63, 6.97], [1.29, 9.86, 7.19], [1.85, 2.76, 4.64], [5.49, 2.56, 9.9], [2.06, 4.12, 10.54], [10.8, 6.72, 8.68], [8.94, 4.01, 3.86], [10.76, 1.76, 1.66], [10.72, 2.88, 7.76], [8.68, 9.91, 2.8]], "O": [[8.95, 2.16, 8.46], [7.11, 0.22, 2.53], [9.06, 6.79, 0.26], [1.95, 10.58, 9.02], [4.23, 0.21, 7.42], [5.2, 8.2, 5.26], [9.77, 1.24, 0.08], [6.88, 1.79, 0.45], [7.39, 5.21, 3.64], [4.05, 1.02, 9.88], [4.76, 5.29, 4.7], [6.5, 5.67, 6.63], [10.0, 0.41, 2.84], [9.01, 10.08, 8.67], [6.91, 9.94, 10.12], [9.01, 0.94, 6.23], [8.91, 9.46, 0.79], [6.6, 7.25, 0.07], [4.81, 5.8, 8.49], [6.46, 0.76, 5.63], [10.47, 8.29, 9.84], [0.77, 3.74, 6.14], [8.5, 9.32, 4.71], [8.62, 7.04, 8.41], [5.61, 5.42, 1.58], [4.34, 0.27, 4.48], [4.38, 3.13, 8.22], [10.49, 6.52, 6.61], [8.97, 7.61, 2.75], [6.0, 2.58, 2.92], [0.41, 3.67, 0.71], [3.01, 9.72, 2.92], [1.51, 7.92, 7.93], [1.32, 7.47, 4.71], [8.69, 3.72, 6.04], [6.37, 7.64, 2.77], [4.16, 3.9, 10.68], [10.47, 9.18, 6.36], [9.35, 4.93, 2.06], [1.51, 8.99, 0.87], [8.26, 6.95, 5.48], [3.93, 6.9, 10.64], [3.63, 6.99, 2.58], [6.55, 1.3, 8.61], [1.71, 0.88, 4.1], [0.02, 8.91, 3.09], [4.28, 8.65, 8.34], [6.66, 9.61, 7.38], [8.51, 2.52, 2.52], [10.09, 4.73, 8.31], [3.56, 2.95, 3.48], [0.82, 6.72, 1.81], [2.04, 4.86, 4.03], [6.03, 3.21, 6.04], [2.9, 5.73, 6.9], [3.39, 2.6, 6.01], [1.72, 1.19, 1.03], [1.14, 1.14, 7.02], [2.59, 9.77, 5.65], [10.37, 5.57, 4.26], [1.6, 5.81, 9.58], [1.53, 2.88, 8.97], [6.69, 4.13, 9.62], [2.48, 4.72, 1.56], [4.36, 9.58, 0.26], [0.12, 3.07, 3.4]], "Si": [[7.13, 1.78, 2.09], [2.81, 10.6, 4.25]]}}, "density": {"method": "The volume that VASP's r²SCAN+rVV10 gave after the learned potential's quench.", "known_error": "It was 4% from the measured density (root mean square) in 45 oxide glasses and dense films.", "g_per_cm3": 8.63}, "thermal_conductivity": {"method": "Calculated by the harmonic theory of Allen and Feldman, in r²SCAN+rVV10 without spin, by our plane-wave PAW DFT code. That relaxed the cell's atoms again at its volume, to 0.003 eV/Å, and found its force constants by perturbation theory, at 500 eV and Γ. They were interpolated to 4×4×4 wavevectors, with the long-ranged forces of the Born charges. A mode's diffusivity sums its couplings to the others by the heat flux, and we gave that sum's delta function a Gaussian's standard deviation of 1.2 meV, which is four spacings of the lower half of the modes. The modes have Bose–Einstein statistics, and the structure is frozen at every temperature. Anharmonicity, the long free paths of sound waves, any electrons' heat and a film's interfaces are left out.", "known_error": "It usually reads low, and it failed its check on films. For about 55 bulk oxide glasses at room temperature, it gave a median 0.8 of the measured value, and 0.65 to 1.1 for eight in ten. About a quarter of those were measured as diffusivities, which we multiplied by our own heat capacities. For 19 oxide and nitride films the median was 0.8 too, but that range was 0.5 to 1.6, and it predicted the changes between one laboratory's films no better than assuming none. In–Zn and In–Ga–Zn oxides read 0.45 to 0.75, and no oxide of Hf or Zr could be checked. Other temperatures are nearly unchecked, and the cold values can be much lower still, as Si₃N₄'s was at 100 K.", "at_300_k_w_per_m_k": 0.74, "along_x_y_and_z_at_300_k_w_per_m_k": [0.787, 0.732, 0.702], "by_temperature_w_per_m_k": {"100 K": 0.37, "150 K": 0.506, "200 K": 0.61, "250 K": 0.686, "300 K": 0.74, "400 K": 0.81, "500 K": 0.848, "600 K": 0.872}}, "dielectric_response": {"method": "Perturbation theory in r²SCAN+rVV10 by our DFT code, on a shifted 2×2×2 mesh, with the ions' part from the harmonic modes at Γ. One soft mode can dominate that part in a cell.", "known_error": "These weren't themselves checked against measurements. In 356 oxide cells both constants were a median 2% above those of a method in VASP, whose static constant erred by about 25% against measured oxides. That one was 1.6 to 1.8 times too high for five of nine films with much La or Zr, and only 0.4 to 0.6 of the four highest measured constants, those of Nb₂O₅, SrTa₂O₆, LaLuO₃ and a bismuth borate.", "electronic_dielectric_constant": 4.11, "static_dielectric_constant": 16.8, "mean_born_charges_e": {"Hf": 4.93, "O": -2.43, "Si": 3.7}}, "run_times": ["r²SCAN+rVV10 relaxation, perturbation theory with a field and Allen–Feldman sums in our DFT code (99 atoms): 871 s on 16 vCPUs (AMD EPYC)."]}